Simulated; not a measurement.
{"material": "amorphous In₉₅Si₅ oxide", "nominal_atomic_percent": {"In": 37.62, "O": 60.4, "Si": 1.98}, "how_its_cells_were_made": "The learned potential PET-MAD-S 1.6 cooled 6 melts of about 101 atoms (starting temperature 3200 to 3300 K) at 70 to 210 K/ps, with its pressure corrected to DFT's, to 45% of their starting temperature, and then to 300 K in a few ps. VASP, in r²SCAN+rVV10 without spin, then relaxed each glass's atoms and volume at 0 K. Springs kept the hot anions from pairing. So fast a quench leaves more disorder than a real glass has, and the composition may really crystallise or unmix.", "cell": "Number 2 of 6. One cell's values scatter about the glass's.", "atoms_in_the_cell": {"In": 38, "O": 61, "Si": 2}, "structure": {"method": "A learned potential's quench, last relaxed in r²SCAN+rVV10 by our DFT code.", "cubic_cell_side_angstrom": 10.986, "positions_angstrom": {"In": [[6.83, 7.97, 9.38], [6.78, 7.87, 3.39], [2.07, 0.12, 10.87], [10.83, 3.83, 8.04], [2.97, 0.13, 5.73], [5.57, 9.29, 5.94], [6.95, 10.67, 0.61], [5.26, 5.58, 6.55], [0.01, 0.7, 7.64], [2.83, 3.15, 6.62], [4.12, 8.25, 0.04], [2.19, 1.49, 2.89], [1.71, 9.0, 8.09], [5.52, 2.51, 8.38], [7.42, 5.65, 0.84], [8.04, 2.6, 5.87], [4.15, 10.01, 2.81], [1.01, 6.32, 5.52], [1.11, 6.38, 10.72], [1.16, 8.91, 2.7], [2.57, 4.68, 2.36], [8.44, 5.77, 5.59], [4.54, 10.65, 8.66], [9.74, 7.41, 8.18], [6.75, 0.4, 3.77], [4.85, 2.42, 0.96], [7.78, 4.84, 8.72], [8.07, 2.97, 2.6], [10.32, 9.33, 10.76], [8.02, 10.78, 8.11], [9.53, 8.95, 5.38], [0.12, 3.19, 4.75], [10.03, 0.27, 2.4], [10.84, 3.34, 0.69], [10.23, 6.1, 2.6], [2.51, 3.12, 9.79], [4.66, 5.38, 9.9], [5.36, 4.16, 3.81]], "O": [[6.65, 2.56, 4.29], [8.32, 7.64, 6.65], [4.92, 10.93, 4.67], [4.48, 3.92, 5.65], [1.41, 2.3, 8.15], [1.3, 10.47, 6.67], [3.55, 0.6, 1.45], [0.42, 7.82, 6.84], [1.51, 2.1, 0.33], [5.75, 6.84, 0.11], [10.46, 9.64, 3.69], [8.68, 1.18, 3.65], [4.72, 8.22, 4.21], [0.73, 4.45, 9.83], [6.24, 3.93, 9.84], [5.69, 9.55, 10.36], [0.28, 7.81, 9.52], [9.23, 1.92, 0.7], [4.01, 5.89, 3.25], [2.05, 7.54, 4.06], [3.04, 6.74, 10.06], [7.02, 1.5, 7.31], [0.66, 10.44, 9.4], [8.16, 6.91, 2.3], [0.64, 10.42, 1.25], [9.55, 0.86, 9.19], [6.36, 4.14, 1.9], [8.68, 9.03, 9.28], [9.54, 5.39, 7.54], [6.48, 6.06, 4.71], [3.08, 8.59, 1.73], [1.98, 2.02, 5.03], [0.21, 2.18, 2.78], [3.08, 9.61, 9.73], [8.27, 6.41, 9.99], [6.29, 9.63, 7.85], [8.86, 10.1, 1.04], [0.09, 7.62, 1.31], [10.03, 6.83, 4.58], [2.33, 10.53, 3.74], [7.36, 9.42, 4.75], [0.88, 5.08, 1.33], [10.08, 2.42, 6.54], [3.88, 4.03, 8.34], [1.13, 4.47, 6.47], [4.04, 1.29, 7.26], [7.12, 4.35, 6.81], [0.96, 4.93, 3.83], [9.06, 3.33, 9.51], [9.21, 4.5, 1.55], [6.46, 1.35, 1.8], [3.48, 6.54, 5.86], [6.15, 9.62, 2.3], [9.45, 10.54, 6.68], [5.81, 6.44, 8.33], [9.06, 3.99, 4.48], [3.64, 4.13, 0.35], [3.73, 3.01, 2.81], [7.21, 1.17, 10.04], [4.29, 1.56, 9.95], [3.74, 9.43, 6.98]], "Si": [[3.57, 7.05, 4.33], [8.7, 1.86, 10.12]]}}, "density": {"method": "The volume that VASP's r²SCAN+rVV10 gave after the learned potential's quench.", "known_error": "It was 4% from the measured density (root mean square) in 45 oxide glasses and dense films.", "g_per_cm3": 6.76}, "thermal_conductivity": {"method": "Calculated by the harmonic theory of Allen and Feldman, in r²SCAN+rVV10 without spin, by our plane-wave PAW DFT code. That relaxed the cell's atoms again at its volume, to 0.003 eV/Å, and found its force constants by perturbation theory, at 500 eV and Γ. They were interpolated to 4×4×4 wavevectors, with the long-ranged forces of the Born charges. A mode's diffusivity sums its couplings to the others by the heat flux, and we gave that sum's delta function a Gaussian's standard deviation of 1 meV, which is four spacings of the lower half of the modes. The modes have Bose–Einstein statistics, and the structure is frozen at every temperature. Anharmonicity, the long free paths of sound waves, any electrons' heat and a film's interfaces are left out.", "known_error": "It usually reads low, and it failed its check on films. For about 55 bulk oxide glasses at room temperature, it gave a median 0.8 of the measured value, and 0.65 to 1.1 for eight in ten. About a quarter of those were measured as diffusivities, which we multiplied by our own heat capacities. For 19 oxide and nitride films the median was 0.8 too, but that range was 0.5 to 1.6, and it predicted the changes between one laboratory's films no better than assuming none. In–Zn and In–Ga–Zn oxides read 0.45 to 0.75, and no oxide of Hf or Zr could be checked. Other temperatures are nearly unchecked, and the cold values can be much lower still, as Si₃N₄'s was at 100 K.", "at_300_k_w_per_m_k": 0.787, "along_x_y_and_z_at_300_k_w_per_m_k": [0.781, 0.792, 0.787], "by_temperature_w_per_m_k": {"100 K": 0.436, "150 K": 0.577, "200 K": 0.675, "250 K": 0.742, "300 K": 0.787, "400 K": 0.84, "500 K": 0.869, "600 K": 0.885}}, "dielectric_response": {"method": "Perturbation theory in r²SCAN+rVV10 by our DFT code, on a shifted 2×2×2 mesh, with the ions' part from the harmonic modes at Γ. One soft mode can dominate that part in a cell.", "known_error": "These weren't themselves checked against measurements. In 356 oxide cells both constants were a median 2% above those of a method in VASP, whose static constant erred by about 25% against measured oxides. That one was 1.6 to 1.8 times too high for five of nine films with much La or Zr, and only 0.4 to 0.6 of the four highest measured constants, those of Nb₂O₅, SrTa₂O₆, LaLuO₃ and a bismuth borate.", "electronic_dielectric_constant": 4.41, "static_dielectric_constant": 14.3, "mean_born_charges_e": {"In": 3.26, "O": -2.14, "Si": 3.24}}, "notes_on_the_results": {"remarks": ["1 of the 6 melts showed Bragg peaks at first, and ended amorphous only when cooled again, faster."]}, "run_times": ["r²SCAN+rVV10 relaxation, perturbation theory with a field and Allen–Feldman sums in our DFT code (101 atoms): 705 s on 16 vCPUs (AMD EPYC)."]}